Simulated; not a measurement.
{"formula": "C16H15CdClN2O2S", "space_group": "P-1", "property": "relaxed structure and formation energy", "method": {"name": "r²SCAN+rVV10", "program": "dft", "known_error": "On molecular and organic crystals with hydrogen in our tests, none with a Hubbard U, it put 14 formation energies 0.1 eV per atom below their measured enthalpies, and made volumes 5% too small, on average. Its competing phases and elements may have used any of our builds. Put on one zero, their energies agreed within 0.13 meV per atom in nine of ten, but about one magnetic run in fifty ended in another state."}, "notes": ["The hull is built from a list of measured and predicted phases of these elements, in the same method. Most of those were relaxed by a learned potential and then loosely by DFT, which in a few left the potential's cell as it was.", "The formation energy leaves out zero-point energy, which matters with so much hydrogen, and in our tests those of compounds rich in N–H bonds lay 0.06 to 0.19 eV per atom below their measured enthalpies.", "An organic compound can lie far above the hull and still keep, since its bonds change only over high barriers.", "The groups are judged by their atoms' distances, and leave out bonds to metals.", "A label such as N1 counts that element's sites, in the structure's order.", "Our list of phases has no other structure of this formula, so none was compared.", "The gap in r²SCAN+rVV10 is typically 20 to 30% too narrow, by our tests."], "values": {"formation_energy_eV_per_atom": -0.174, "energy_above_hull_meV_per_atom": 221, "cohesive_energy_eV_per_atom": 4.9, "band_gap_eV": 1.93, "gap_is_direct": false, "least_direct_gap_eV": 2.0, "density_g_per_cm3": 1.82, "volume_Å3_per_atom": 10.75, "magnetic_order": "none", "covalent_groups_of_non_metals_per_formula_unit": {"CNS": 1, "C15H15NO2": 1}, "dimensions_of_bonding": 1, "is_polar": false, "nearest_neighbours_Å": {"N–H": 1.03, "H–C": 1.08, "N–C": 1.17, "C–O": 1.29, "C–C": 1.37, "C–S": 1.63, "Cd–O": 2.22, "H–Cl": 2.48}, "neighbours": {"N1": "1 C at 1.17 Å and 1 Cd at 2.23 Å (C–N–Cd 158°)", "N2": "1 H at 1.03 Å and 2 C at 1.31 and 1.40 Å (C–N–C 128°)", "H1, H2, H3, H4, H5, H6, H8, H9, H10, H11, H12, H13, H14 and H15": "1 C at 1.08 to 1.09 Å", "H7": "1 N at 1.03 Å, facing 1 O at 1.72 Å (N–H···O 138°)", "Cd": "2 O at 2.22 and 2.54 Å, 1 N at 2.23 Å, 2 Cl at 2.52 and 2.68 Å and 1 S at 2.73 Å [CdO₂NCl₂S octahedron, uneven bonds, angles 68 to 109°]", "C1, C3, C4, C6, C11, C12 and C16": "1 H at 1.08 to 1.09 Å and 2 C at 1.37 to 1.42 Å (C–C–C 119 to 122°)", "C2": "1 N at 1.17 Å and 1 S at 1.63 Å (N–C–S 178°)", "C5 and C13": "3 C at 1.40 to 1.50 Å", "C7": "2 C at 1.39 Å and 1 N at 1.40 Å", "C8": "3 H at 1.09 Å and 1 C at 1.50 Å", "C9": "1 H at 1.09 Å, 1 N at 1.31 Å and 1 C at 1.41 Å (N–C–C 123°)", "C10": "3 H at 1.09 Å and 1 O at 1.43 Å", "C14 and C15": "1 O at 1.29 to 1.37 Å and 2 C at 1.38 to 1.43 Å", "O1": "1 C at 1.29 Å and 1 Cd at 2.22 Å (C–O–Cd 123°)", "O2": "2 C at 1.37 and 1.43 Å (118° apart) and 1 Cd at 2.54 Å", "S": "1 C at 1.63 Å and 1 Cd at 2.73 Å (C–S–Cd 98°)", "Cl": "1 H at 2.48 Å (bonded to another atom) and 2 Cd at 2.52 and 2.68 Å (Cd–Cl–Cd 95°)"}, "shortest_distances_of_other_pairs_Å": {"Cd–Cd": 3.83}, "lowest_mixture_of_other_formulas": [{"formula": "C", "share_of_atoms": 0.395}, {"formula": "NH3·H2O", "space_group": "Pbca", "share_of_atoms": 0.184, "formation_energy_eV_per_atom": -0.675}, {"formula": "NH4Cl", "space_group": "P-43m", "share_of_atoms": 0.158, "formation_energy_eV_per_atom": -0.706, "structure_is_from": "the Materials Project"}, {"formula": "CH4", "space_group": "I-43m", "share_of_atoms": 0.132, "formation_energy_eV_per_atom": -0.258, "structure_is_from": "the Materials Project"}, {"formula": "H2O", "space_group": "R-3", "share_of_atoms": 0.079, "formation_energy_eV_per_atom": -1.067, "structure_is_from": "the Materials Project"}, {"formula": "CdS", "space_group": "P6_3mc", "share_of_atoms": 0.053, "formation_energy_eV_per_atom": -0.786, "structure_is_from": "the Materials Project"}], "energy_above_that_mixture_meV_per_atom": 221}, "structure": {"cell": {"a": 9.041, "b": 9.139, "c": 10.596, "alpha": 72.44, "beta": 78.63, "gamma": 83.79}, "sites": [["N", "2i", 0.143, 0.1251, 0.4588], ["N", "2i", 0.2141, 0.0309, 0.0307], ["H", "2i", 0.0141, 0.7173, 0.3321], ["H", "2i", 0.0375, 0.2197, 0.1371], ["H", "2i", 0.1351, 0.5784, -0.0282], ["H", "2i", 0.1786, 0.3979, 0.2128], ["H", "2i", 0.1634, 0.0827, 0.774], ["H", "2i", 0.1736, 0.4927, 0.3365], ["H", "2i", 0.2176, 0.0239, 0.1292], ["H", "2i", 0.3108, 0.5358, 0.188], ["H", "2i", 0.2666, 0.3158, 0.5892], ["H", "2i", 0.3154, 0.9308, 0.8824], ["H", "2i", 0.3795, 0.4787, 0.5145], ["H", "2i", 0.3177, 0.4581, 0.7321], ["H", "2i", 0.3297, 0.4591, 0.9625], ["H", "2i", 0.3964, 0.3284, 0.4361], ["H", "2i", 0.4999, 0.2725, 0.0953], ["Cd", "2i", 0.3243, 0.9387, 0.4573], ["C", "2i", -0.0018, 0.27, 0.7706], ["C", "2i", 0.027, 0.1921, 0.4416], ["C", "2i", 0.0269, 0.2343, 0.0336], ["C", "2i", 0.0714, 0.6524, 0.0284], ["C", "2i", 0.0871, 0.6312, 0.1615], ["C", "2i", 0.0983, 0.1563, 0.8306], ["C", "2i", 0.1138, 0.1395, 0.9627], ["C", "2i", 0.1929, 0.5079, 0.2285], ["C", "2i", 0.3097, 0.9323, 0.9852], ["C", "2i", 0.3761, 0.3551, 0.5315], ["C", "2i", 0.3965, 0.3784, 0.7872], ["C", "2i", 0.4014, 0.3777, 0.9194], ["C", "2i", 0.4064, 0.829, 0.0644], ["C", "2i", 0.4053, 0.8278, 0.2001], ["C", "2i", 0.4901, 0.2786, 0.7287], ["C", "2i", 0.4965, 0.2752, 0.993], ["O", "2i", 0.3142, 0.9189, 0.2552], ["O", "2i", 0.4949, 0.2731, 0.6006], ["S", "2i", 0.1311, 0.7088, 0.5833], ["Cl", "2i", 0.44, 0.8855, 0.6659]], "relaxed_in": "r²SCAN+rVV10", "before_relaxation": {"source": "a measured one from the Crystallography Open Database", "space_group": "P-1", "cell": {"a": 9.048, "b": 9.732, "c": 10.668, "alpha": 71.52, "beta": 77.44, "gamma": 80.73}, "sites": [["N", "2i", 0.1403, 0.118, 0.4414], ["N", "2i", 0.2229, 0.0247, 0.0319], ["H", "2i", 0.0066, 0.7445, 0.3178], ["H", "2i", 0.049, 0.2254, 0.1089], ["H", "2i", 0.1116, 0.5909, 0.0029], ["H", "2i", 0.1482, 0.4328, 0.2569], ["H", "2i", 0.1572, 0.0712, 0.7903], ["H", "2i", 0.1777, 0.5352, 0.3347], ["H", "2i", 0.2233, 0.0267, 0.1118], ["H", "2i", 0.2825, 0.5315, 0.1977], ["H", "2i", 0.3013, 0.2921, 0.5221], ["H", "2i", 0.3165, 0.9176, 0.9063], ["H", "2i", 0.3199, 0.4271, 0.5654], ["H", "2i", 0.3282, 0.4514, 0.7267], ["H", "2i", 0.3396, 0.456, 0.9404], ["H", "2i", 0.4188, 0.4019, 0.433], ["H", "2i", 0.4953, 0.2876, 0.0673], ["Cd", "2i", 0.3304, 0.9376, 0.4557], ["C", "2i", 0.0056, 0.2504, 0.768], ["C", "2i", 0.0223, 0.1803, 0.4304], ["C", "2i", 0.0395, 0.2321, 0.022], ["C", "2i", 0.0572, 0.6584, 0.0452], ["C", "2i", 0.0752, 0.6463, 0.1732], ["C", "2i", 0.104, 0.1396, 0.8321], ["C", "2i", 0.1218, 0.1326, 0.9593], ["C", "2i", 0.1806, 0.5254, 0.2474], ["C", "2i", 0.3148, 0.9233, 0.992], ["C", "2i", 0.3724, 0.3549, 0.5233], ["C", "2i", 0.3938, 0.3829, 0.7766], ["C", "2i", 0.4002, 0.3851, 0.9058], ["C", "2i", 0.412, 0.8216, 0.0718], ["C", "2i", 0.4142, 0.8248, 0.2029], ["C", "2i", 0.4829, 0.2811, 0.7232], ["C", "2i", 0.4933, 0.2857, 0.981], ["O", "2i", 0.3265, 0.9202, 0.254], ["O", "2i", 0.4871, 0.2707, 0.597], ["S", "2i", 0.1422, 0.7266, 0.5873], ["Cl", "2i", 0.4413, 0.8939, 0.6637]]}}, "measured": ["Measured at an unlisted temperature: a = 9.048 Å, b = 9.732 Å, c = 10.668 Å, α = 71.52°, β = 77.44° and γ = 80.73° (Li et al., Acta Crystallographica E, 2008; COD 2220152). The relaxed volume is 5.6% smaller. In the measured cell, the relaxed fractional coordinates put every atom but H within 0.30 Å of its measured place, and every H within 0.81 Å. A measured place of H is often rough, above all where it was found with X-rays, which hardly see H and put it too near the atom that it is bonded to. One C atom's nearest N in the measured crystal lies at 1.15 Å, and in the relaxed one those two lie 1.17 Å apart. Either the calculation or the measurement may be at fault, since published coordinates are often much less sure than the cell."], "notes_on_the_results": {"notes": ["DFT reaches this structure both by itself and after a learned potential has taken the relaxation's first steps. No distortion of lower symmetry was looked for, except any that an order of spins or orbitals brings, so the crystal may be unstable against one.", "Its volume ends 6% smaller and its cell's b ends 6% shorter than in the measured structure from which it began. The calculation leaves out thermal and zero-point expansion.", "Through its 1 N, 2 O, 1 S and 2 Cl, Cd shares an edge with 1 Cd. That count leaves out C.", "The strongest bonds, judged by their lengths, form chains, and the shortest contact between those is H–H at 1.97 Å. Between atoms other than H it is C–C at 3.26 Å.", "The formation energy is relative to N₂ molecules, H₂ molecules, hcp Cd, graphite, O₂ molecules, orthorhombic S₈ and Cl₂ molecules.", "No moments survive from a start with parallel spins.", "The band gap is indirect, from the zone-boundary point k = (0.5, 0, 0.5) to the zone-boundary point k = (0, 0.5, 0.5). The least direct gap lies at a point near k = (−0.13, 0.08, 0.49). Here k is in the reciprocal axes of the conventional cell."]}, "run_times": {"relaxation_and_ground_state": ["The learned potential PET-MAD, first guess at the structure, which DFT may not use (76 atoms): 93 s on 4 vCPUs (AMD EPYC).", "r²SCAN+rVV10 single point, 2 runs (76 atoms, 12 k-points, spin-polarised): 21 to 22 s each on 16 vCPUs (AMD EPYC).", "r²SCAN+rVV10 relaxation, 5 runs (76 atoms): from 13 s (12 k-points, 2 steps) to 42 s (12 k-points, 17 steps) on 16 vCPUs (AMD EPYC), summing to 2.4 min.", "r²SCAN+rVV10 single point with band energies, 3 runs (76 atoms, 18 k-points): from 26 s (bands at 30 k-points) to 48 s (bands at 94 k-points) on 16 vCPUs (AMD EPYC), summing to 1.9 min.", "Together these used 87 vCPU-minutes."]}}